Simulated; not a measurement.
{"material": "amorphous Sm₀.₆Ti₀.₄O₁.₇ on GaN", "family": "amorphous insulators on GaN and silicon carbide", "design": {"channel": "GaN", "host": "Sm", "guest": "Ti", "share": 0.4, "nitrogen": 0}, "what": "one periodic stack of amorphous Sm₀.₆Ti₀.₄O₁.₇ and GaN(0001), with two interfaces", "formula": "Ga120Sm24Ti16H18N120O77", "method": "Quenched from the melt with the learned potential PET-MAD, and partly relaxed in r²SCAN (our DFT code) with the channel's inner planes held. The barriers use this stack's line-up, HSE06 edges for the channel, and dielectric-dependent PBE0 edges for the vibrating glass. The channel is two mirrored halves, whose backs are capped with hydrogen and face each other across a gap.", "check_against_measurements": {"summary": "Barriers for holes were compared with 18 photoemission values from three groups, mostly of simple oxides on GaN. A change of insulator within one group's values was 0.63 eV off, against 1.03 eV for predicting no change, but among the metal oxides alone it was hardly better than predicting no change. Barriers for electrons failed the same check (1.6 eV off, no better than no change), and oxynitrides, the interface's own dipole and the other properties are unchecked.", "properties": {"barrier for holes": {"bar": "missed, with an error in a change of 0.63 eV, where 0.5 was allowed and predicting no change gives 1.03", "least_change_taken_as_resolved": "0.65 eV"}}, "failed": {"barrier for electrons": "an error in a change of 1.63 eV, against a bar of 0.50 and 1.60 for predicting no change"}}, "known_limit": "Against 12 measured cases on GaN and SiC, ten of this method's conduction edges were within about 0.8 eV, as often high as low. MgO's was about 3 eV too low, and that of an oxide of Al and Ti 1.5 eV too high. So a change in the barrier for electrons between insulators was no better than predicting none. Where our DFT code holds a lanthanide's 4f shell in the core, it uses pslibrary's PAW files with an added f projector. That projector was set by agreement with VASP, so a repeat in VASP isn't wholly independent.", "caveats": ["The learned potential treated Sm as Y. DFT has Sm with its 4f shell in the core, so the edges leave out any 4f levels.", "By our own rule, a cell is partly crystallised if its cations' strongest Bragg peak is over half a perfect crystal's. Glassy ones have 0.15 to 0.4 of it, and some lie between.", "The hybrid's gaps of these glasses can miss those of real films by about 2 eV either way. Silica's is 9.9 eV against a measured 8.9 (Afanas'ev and Stesmans, 2000), and MgO's barriers on GaN are 2.3 eV for holes and 0.1 for electrons, against a measured 1.2 and 2.8 (Supardan and colleagues, 2019)."], "quench_ps": 13.8, "partly_crystallised": false, "strongest_bragg_peak_of_the_cations": 0.257, "barriers_ev": {"electrons": 1.351, "holes": 0.783}, "r2scan_gap_at_one_k_point_ev": 2.14, "largest_force_left_ev_angstrom": 0.115, "structure_from_learned_potential": {"lattice_angstrom": [[9.567, 5.524, 0.0], [-9.567, 5.524, 0.0], [0.0, 0.0, 45.526]], "sites_fractional": [["Ga", 0.9967, 0.4956, 0.6149], ["Ga", 0.1586, 0.8267, 0.614], ["Ga", 0.9989, 0.0002, 0.6167], ["Ga", 0.1646, 0.3276, 0.6153], ["Ga", 0.3289, 0.6652, 0.6161], ["Ga", 0.328, 0.1628, 0.615], ["Ga", 0.4969, 0.5033, 0.619], ["Ga", 0.6637, 0.8331, 0.6167], ["Ga", 0.497, 0.9991, 0.6144], ["Ga", 0.6644, 0.3384, 0.6169], ["Ga", 0.8291, 0.6705, 0.6167], ["Ga", 0.8307, 0.1657, 0.6167], ["N", 0.1638, 0.6634, 0.6012], ["N", 0.3289, 0.9968, 0.6017], ["N", 0.165, 0.1639, 0.601], ["N", 0.33, 0.4981, 0.6026], ["N", 0.4966, 0.8327, 0.6022], ["N", 0.4948, 0.3342, 0.6039], ["N", 0.6615, 0.6658, 0.6022], ["N", 0.8302, 0.999, 0.6027], ["N", 0.6632, 0.1691, 0.6024], ["N", 0.8304, 0.5019, 0.6025], ["N", 0.9965, 0.8334, 0.6015], ["N", 0.998, 0.3285, 0.6019], ["Ga", 0.1668, 0.6661, 0.5588], ["Ga", 0.3328, 0.9997, 0.5588], ["Ga", 0.1661, 0.166, 0.5587], ["Ga", 0.3335, 0.4997, 0.5597], ["Ga", 0.4998, 0.8329, 0.5592], ["Ga", 0.4996, 0.3343, 0.56], ["Ga", 0.6659, 0.6663, 0.5596], ["Ga", 0.8329, 0.9998, 0.5597], ["Ga", 0.6668, 0.1676, 0.5594], ["Ga", 0.8329, 0.5006, 0.5595], ["Ga", 0.999, 0.8334, 0.5591], ["Ga", 0.9998, 0.3324, 0.5591], ["N", 0.0, 0.5, 0.5452], ["N", 0.1667, 0.8333, 0.5452], ["N", 0.0, 0.0, 0.5452], ["N", 0.1667, 0.3333, 0.5452], ["N", 0.3333, 0.6667, 0.5452], ["N", 0.3333, 0.1667, 0.5452], ["N", 0.5, 0.5, 0.5452], ["N", 0.6667, 0.8333, 0.5452], ["N", 0.5, 0.0, 0.5452], ["N", 0.6667, 0.3333, 0.5452], ["N", 0.8333, 0.6667, 0.5452], ["N", 0.8333, 0.1667, 0.5452], ["Ga", 0.0, 0.5, 0.5022], ["Ga", 0.1667, 0.8333, 0.5022], ["Ga", 0.0, 0.0, 0.5022], ["Ga", 0.1667, 0.3333, 0.5022], ["Ga", 0.3333, 0.6667, 0.5022], ["Ga", 0.3333, 0.1667, 0.5022], ["Ga", 0.5, 0.5, 0.5022], ["Ga", 0.6667, 0.8333, 0.5022], ["Ga", 0.5, 0.0, 0.5022], ["Ga", 0.6667, 0.3333, 0.5022], ["Ga", 0.8333, 0.6667, 0.5022], ["Ga", 0.8333, 0.1667, 0.5022], ["N", 0.1667, 0.6667, 0.4881], ["N", 0.3333, 1.0, 0.4881], ["N", 0.1667, 0.1667, 0.4881], ["N", 0.3333, 0.5, 0.4881], ["N", 0.5, 0.8333, 0.4881], ["N", 0.5, 0.3333, 0.4881], ["N", 0.6667, 0.6667, 0.4881], ["N", 0.8333, 1.0, 0.4881], ["N", 0.6667, 0.1667, 0.4881], ["N", 0.8333, 0.5, 0.4881], ["N", 0.0, 0.8333, 0.4881], ["N", 1.0, 0.3333, 0.4881], ["Ga", 0.1667, 0.6667, 0.4452], ["Ga", 0.3333, 1.0, 0.4452], ["Ga", 0.1667, 0.1667, 0.4452], ["Ga", 0.3333, 0.5, 0.4452], ["Ga", 0.5, 0.8333, 0.4452], ["Ga", 0.5, 0.3333, 0.4452], ["Ga", 0.6667, 0.6667, 0.4452], ["Ga", 0.8333, 1.0, 0.4452], ["Ga", 0.6667, 0.1667, 0.4452], ["Ga", 0.8333, 0.5, 0.4452], ["Ga", 0.0, 0.8333, 0.4452], ["Ga", 1.0, 0.3333, 0.4452], ["N", 0.0, 0.5, 0.4311], ["N", 0.1667, 0.8333, 0.4311], ["N", 0.0, 0.0, 0.4311], ["N", 0.1667, 0.3333, 0.4311], ["N", 0.3333, 0.6667, 0.4311], ["N", 0.3333, 0.1667, 0.4311], ["N", 0.5, 0.5, 0.4311], ["N", 0.6667, 0.8333, 0.4311], ["N", 0.5, 0.0, 0.4311], ["N", 0.6667, 0.3333, 0.4311], ["N", 0.8333, 0.6667, 0.4311], ["N", 0.8333, 0.1667, 0.4311], ["Ga", 0.0, 0.5, 0.3881], ["Ga", 0.1667, 0.8333, 0.3881], ["Ga", 0.0, 0.0, 0.3881], ["Ga", 0.1667, 0.3333, 0.3881], ["Ga", 0.3333, 0.6667, 0.3881], ["Ga", 0.3333, 0.1667, 0.3881], ["Ga", 0.5, 0.5, 0.3881], ["Ga", 0.6667, 0.8333, 0.3881], ["Ga", 0.5, 0.0, 0.3881], ["Ga", 0.6667, 0.3333, 0.3881], ["Ga", 0.8333, 0.6667, 0.3881], ["Ga", 0.8333, 0.1667, 0.3881], ["N", 0.1667, 0.6667, 0.374], ["N", 0.3333, 1.0, 0.374], ["N", 0.1667, 0.1667, 0.374], ["N", 0.3333, 0.5, 0.374], ["N", 0.5, 0.8333, 0.374], ["N", 0.5, 0.3333, 0.374], ["N", 0.6667, 0.6667, 0.374], ["N", 0.8333, 1.0, 0.374], ["N", 0.6667, 0.1667, 0.374], ["N", 0.8333, 0.5, 0.374], ["N", 0.0, 0.8333, 0.374], ["N", 1.0, 0.3333, 0.374], ["H", 0.3333, 1.0, 0.3516], ["H", 0.1667, 0.1667, 0.3516], ["H", 0.3333, 0.5, 0.3516], ["H", 0.5, 0.8333, 0.3516], ["H", 0.6667, 0.6667, 0.3516], ["H", 0.6667, 0.1667, 0.3516], ["H", 0.8333, 0.5, 0.3516], ["H", 0.0, 0.8333, 0.3516], ["H", 1.0, 0.3333, 0.3516], ["Ga", 0.0044, 0.5013, 0.998], ["Ga", 0.1688, 0.8369, 0.9991], ["Ga", 0.0004, 0.0057, 0.0], ["Ga", 0.1688, 0.3386, 0.0024], ["Ga", 0.3365, 0.6704, 0.9981], ["Ga", 0.3295, 0.1698, 0.001], ["Ga", 0.5025, 0.5033, 0.0009], ["Ga", 0.6685, 0.8341, 0.9996], ["Ga", 0.4965, 0.005, 0.9971], ["Ga", 0.671, 0.3387, 0.0003], ["Ga", 0.8364, 0.6673, 0.0022], ["Ga", 0.8322, 0.1669, 0.9999], ["N", 0.1689, 0.6687, 0.0128], ["N", 0.3317, 0.0032, 0.0141], ["N", 0.1644, 0.1696, 0.0152], ["N", 0.339, 0.5073, 0.0144], ["N", 0.5011, 0.8388, 0.0122], ["N", 0.502, 0.3361, 0.0139], ["N", 0.6693, 0.6683, 0.0148], ["N", 0.8328, 0.0015, 0.0142], ["N", 0.6647, 0.1681, 0.0131], ["N", 0.8391, 0.5012, 0.0143], ["N", 0.0019, 0.8377, 0.0136], ["N", 0.9981, 0.3341, 0.0142], ["Ga", 0.1669, 0.6666, 0.0561], ["Ga", 0.3334, 0.0001, 0.0567], ["Ga", 0.1662, 0.1666, 0.0576], ["Ga", 0.3346, 0.5018, 0.0572], ["Ga", 0.5, 0.8343, 0.0559], ["Ga", 0.5004, 0.3337, 0.057], ["Ga", 0.667, 0.6672, 0.0574], ["Ga", 0.8334, 0.0002, 0.0569], ["Ga", 0.6659, 0.1662, 0.0564], ["Ga", 0.8346, 0.4996, 0.0571], ["Ga", 0.0011, 0.8345, 0.0568], ["Ga", 0.9992, 0.3335, 0.0569], ["N", 0.0, 0.5, 0.0711], ["N", 0.1667, 0.8333, 0.0711], ["N", 0.0, 0.0, 0.0711], ["N", 0.1667, 0.3333, 0.0711], ["N", 0.3333, 0.6667, 0.0711], ["N", 0.3333, 0.1667, 0.0711], ["N", 0.5, 0.5, 0.0711], ["N", 0.6667, 0.8333, 0.0711], ["N", 0.5, 0.0, 0.0711], ["N", 0.6667, 0.3333, 0.0711], ["N", 0.8333, 0.6667, 0.0711], ["N", 0.8333, 0.1667, 0.0711], ["Ga", 0.0, 0.5, 0.1141], ["Ga", 0.1667, 0.8333, 0.1141], ["Ga", 0.0, 0.0, 0.1141], ["Ga", 0.1667, 0.3333, 0.1141], ["Ga", 0.3333, 0.6667, 0.1141], ["Ga", 0.3333, 0.1667, 0.1141], ["Ga", 0.5, 0.5, 0.1141], ["Ga", 0.6667, 0.8333, 0.1141], ["Ga", 0.5, 0.0, 0.1141], ["Ga", 0.6667, 0.3333, 0.1141], ["Ga", 0.8333, 0.6667, 0.1141], ["Ga", 0.8333, 0.1667, 0.1141], ["N", 0.1667, 0.6667, 0.1282], ["N", 0.3333, 1.0, 0.1282], ["N", 0.1667, 0.1667, 0.1282], ["N", 0.3333, 0.5, 0.1282], ["N", 0.5, 0.8333, 0.1282], ["N", 0.5, 0.3333, 0.1282], ["N", 0.6667, 0.6667, 0.1282], ["N", 0.8333, 1.0, 0.1282], ["N", 0.6667, 0.1667, 0.1282], ["N", 0.8333, 0.5, 0.1282], ["N", 0.0, 0.8333, 0.1282], ["N", 1.0, 0.3333, 0.1282], ["Ga", 0.1667, 0.6667, 0.1711], ["Ga", 0.3333, 1.0, 0.1711], ["Ga", 0.1667, 0.1667, 0.1711], ["Ga", 0.3333, 0.5, 0.1711], ["Ga", 0.5, 0.8333, 0.1711], ["Ga", 0.5, 0.3333, 0.1711], ["Ga", 0.6667, 0.6667, 0.1711], ["Ga", 0.8333, 1.0, 0.1711], ["Ga", 0.6667, 0.1667, 0.1711], ["Ga", 0.8333, 0.5, 0.1711], ["Ga", 0.0, 0.8333, 0.1711], ["Ga", 1.0, 0.3333, 0.1711], ["N", 0.0, 0.5, 0.1852], ["N", 0.1667, 0.8333, 0.1852], ["N", 0.0, 0.0, 0.1852], ["N", 0.1667, 0.3333, 0.1852], ["N", 0.3333, 0.6667, 0.1852], ["N", 0.3333, 0.1667, 0.1852], ["N", 0.5, 0.5, 0.1852], ["N", 0.6667, 0.8333, 0.1852], ["N", 0.5, 0.0, 0.1852], ["N", 0.6667, 0.3333, 0.1852], ["N", 0.8333, 0.6667, 0.1852], ["N", 0.8333, 0.1667, 0.1852], ["Ga", 0.0, 0.5, 0.2282], ["Ga", 0.1667, 0.8333, 0.2282], ["Ga", 0.0, 0.0, 0.2282], ["Ga", 0.1667, 0.3333, 0.2282], ["Ga", 0.3333, 0.6667, 0.2282], ["Ga", 0.3333, 0.1667, 0.2282], ["Ga", 0.5, 0.5, 0.2282], ["Ga", 0.6667, 0.8333, 0.2282], ["Ga", 0.5, 0.0, 0.2282], ["Ga", 0.6667, 0.3333, 0.2282], ["Ga", 0.8333, 0.6667, 0.2282], ["Ga", 0.8333, 0.1667, 0.2282], ["N", 0.1667, 0.6667, 0.2423], ["N", 0.3333, 1.0, 0.2423], ["N", 0.1667, 0.1667, 0.2423], ["N", 0.3333, 0.5, 0.2423], ["N", 0.5, 0.8333, 0.2423], ["N", 0.5, 0.3333, 0.2423], ["N", 0.6667, 0.6667, 0.2423], ["N", 0.8333, 1.0, 0.2423], ["N", 0.6667, 0.1667, 0.2423], ["N", 0.8333, 0.5, 0.2423], ["N", 0.0, 0.8333, 0.2423], ["N", 1.0, 0.3333, 0.2423], ["H", 0.3333, 1.0, 0.2647], ["H", 0.1667, 0.1667, 0.2647], ["H", 0.3333, 0.5, 0.2647], ["H", 0.5, 0.8333, 0.2647], ["H", 0.6667, 0.6667, 0.2647], ["H", 0.6667, 0.1667, 0.2647], ["H", 0.8333, 0.5, 0.2647], ["H", 0.0, 0.8333, 0.2647], ["H", 1.0, 0.3333, 0.2647], ["Sm", 0.1521, 0.4657, 0.6831], ["Ti", 0.5154, 0.6776, 0.7408], ["Ti", 0.6825, 0.2234, 0.8166], ["O", 0.3263, 0.2775, 0.706], ["Sm", 0.4809, 0.2019, 0.9347], ["O", 0.9462, 0.7624, 0.7202], ["Ti", 0.4024, 0.9742, 0.791], ["Sm", 0.8101, 0.996, 0.9314], ["Sm", 0.8493, 0.8625, 0.6878], ["O", 0.5169, 0.5113, 0.7508], ["O", 0.535, 0.5247, 0.9593], ["O", 0.1151, 0.9589, 0.8425], ["O", 0.1641, 0.8172, 0.655], ["O", 0.8543, 0.128, 0.7661], ["O", 0.5973, 0.1538, 0.8504], ["O", 0.1631, 0.8357, 0.9584], ["Ti", 0.3047, 0.9658, 0.6723], ["O", 0.883, 0.4071, 0.8831], ["O", 0.7317, 0.7368, 0.8282], ["O", 0.8195, 0.1563, 0.9592], ["O", 0.6804, 0.8218, 0.9598], ["O", 0.5027, 0.5267, 0.6594], ["O", 0.0127, 0.0167, 0.6563], ["O", 0.0894, 0.7296, 0.7626], ["Ti", 0.9368, 0.3107, 0.7812], ["O", 0.7708, 0.4964, 0.7174], ["Sm", 0.7703, 0.9269, 0.8013], ["O", 0.4219, 0.8771, 0.8753], ["Ti", 0.6883, 0.6594, 0.866], ["O", 0.3733, 0.8327, 0.8158], ["O", 0.119, 0.3872, 0.7852], ["O", 0.0615, 0.0421, 0.7095], ["O", 0.3381, 0.67, 0.9562], ["Ti", 0.183, 0.1731, 0.6803], ["Sm", 0.1766, 0.1402, 0.8093], ["O", 0.6014, 0.4132, 0.9099], ["Sm", 0.6773, 0.373, 0.8698], ["O", 0.6749, 0.3799, 0.8172], ["Ti", 0.4958, 0.6866, 0.6785], ["O", 0.8047, 0.0958, 0.8876], ["O", 0.1322, 0.8418, 0.8974], ["Sm", 0.9875, 0.2775, 0.8652], ["O", 0.2654, 0.9308, 0.7096], ["Sm", 0.9347, 0.6032, 0.6828], ["O", 0.1725, 0.3049, 0.6562], ["O", 0.1909, 0.6276, 0.909], ["O", 0.5958, 0.1081, 0.786], ["Sm", 0.0557, 0.6198, 0.8721], ["O", 0.5353, 0.6949, 0.8768], ["O", 0.3598, 0.3442, 0.7968], ["Sm", 0.3199, 0.8384, 0.9274], ["Sm", 0.5607, 0.4522, 0.7014], ["Sm", 0.2178, 0.6017, 0.8071], ["O", 0.1543, 0.4926, 0.8528], ["Sm", 0.5762, 0.5048, 0.8006], ["O", 0.1593, 0.2367, 0.8531], ["Sm", 0.9918, 0.83, 0.9354], ["O", 0.656, 0.3355, 0.6584], ["O", 0.557, 0.4849, 0.8536], ["O", 0.001, 0.0135, 0.9588], ["O", 0.6364, 0.1644, 0.7092], ["O", 0.0172, 0.4854, 0.957], ["Sm", 0.1209, 0.9388, 0.7466], ["O", 0.2978, 0.1224, 0.657], ["Sm", 0.8436, 0.3222, 0.9306], ["Sm", 0.3359, 0.4586, 0.8626], ["O", 0.682, 0.3629, 0.9588], ["O", 0.8418, 0.628, 0.8637], ["Ti", 0.6817, 0.5364, 0.9402], ["O", 0.3546, 0.5476, 0.7086], ["Ti", 0.1753, 0.4889, 0.9342], ["O", 0.074, 0.2983, 0.7185], ["O", 0.7308, 0.6916, 0.9122], ["O", 0.3415, 0.6205, 0.7615], ["Ti", 0.9796, 0.1282, 0.7336], ["O", 0.6315, 0.6798, 0.7065], ["O", 0.8465, 0.6488, 0.9612], ["O", 0.8016, 0.6215, 0.7782], ["O", 0.6476, 0.9402, 0.8402], ["O", 0.4632, 0.0181, 0.9576], ["O", 0.3065, 0.1464, 0.8997], ["O", 0.0028, 0.4884, 0.6544], ["O", 0.8367, 0.6939, 0.6564], ["Ti", 0.1517, 0.0056, 0.8805], ["O", 0.0419, 0.318, 0.9142], ["Ti", 0.8966, 0.5984, 0.7492], ["O", 0.0145, 0.0082, 0.903], ["Sm", 0.5148, 0.6825, 0.927], ["O", 0.8934, 0.4288, 0.7656], ["O", 0.2731, 0.0266, 0.7876], ["Sm", 0.6344, 0.0109, 0.7389], ["O", 0.5822, 0.9121, 0.9164], ["O", 0.3182, 0.1954, 0.9614], ["O", 0.8115, 0.0074, 0.7154], ["O", 0.1874, 0.3674, 0.963], ["O", 0.6285, 0.1832, 0.905], ["Sm", 0.2788, 0.3796, 0.7517], ["Sm", 0.265, 0.7287, 0.7315], ["O", 0.6476, 0.8241, 0.6573], ["Ti", 0.6573, 0.1765, 0.6716], ["O", 0.4125, 0.6218, 0.8265], ["Sm", 0.1788, 0.2153, 0.9311], ["O", 0.4932, 0.8093, 0.7127], ["O", 0.1241, 0.1514, 0.7603], ["O", 0.3353, 0.6556, 0.6568], ["O", 0.6327, 0.8215, 0.7653], ["O", 0.8664, 0.2556, 0.82], ["O", 0.3192, 0.4652, 0.9121], ["O", 0.0807, 0.579, 0.7105], ["O", 0.4077, 0.917, 0.7558], ["Sm", 0.9505, 0.7542, 0.8163], ["O", 0.8011, 0.1659, 0.6564], ["Ti", 0.4781, 0.7953, 0.8469], ["Ti", 0.6171, 0.0336, 0.8847], ["O", 0.9654, 0.9372, 0.7923], ["O", 0.4852, 0.0152, 0.6564], ["O", 0.0729, 0.6601, 0.826]]}, "structure_after_r2scan": {"lattice_angstrom": [[9.567, 5.524, 0.0], [-9.567, 5.524, 0.0], [0.0, 0.0, 45.526]], "sites_fractional": [["Ga", 0.0004, 0.4933, 0.6142], ["Ga", 0.1589, 0.8234, 0.613], ["Ga", 0.0018, 0.9977, 0.6153], ["Ga", 0.1665, 0.3248, 0.6149], ["Ga", 0.3298, 0.663, 0.6167], ["Ga", 0.3313, 0.1609, 0.6141], ["Ga", 0.4983, 0.5017, 0.6182], ["Ga", 0.6646, 0.8303, 0.6165], ["Ga", 0.5007, 0.9968, 0.6129], ["Ga", 0.6671, 0.3382, 0.616], ["Ga", 0.8299, 0.6678, 0.6156], ["Ga", 0.8346, 0.1648, 0.6164], ["N", 0.1662, 0.6614, 0.6007], ["N", 0.331, 0.9942, 0.6013], ["N", 0.1683, 0.1624, 0.6004], ["N", 0.3307, 0.4964, 0.6026], ["N", 0.4977, 0.8293, 0.6018], ["N", 0.4973, 0.3329, 0.6033], ["N", 0.6624, 0.6639, 0.6016], ["N", 0.8321, 0.9972, 0.6026], ["N", 0.6668, 0.1685, 0.6022], ["N", 0.8339, 0.5004, 0.602], ["N", 0.9977, 0.8306, 0.6007], ["N", 0.0007, 0.326, 0.6013], ["Ga", 0.1673, 0.6658, 0.5586], ["Ga", 0.3329, 0.9993, 0.5585], ["Ga", 0.1665, 0.1662, 0.5584], ["Ga", 0.3334, 0.4997, 0.5597], ["Ga", 0.4997, 0.8319, 0.5591], ["Ga", 0.4999, 0.3344, 0.5597], ["Ga", 0.6659, 0.6662, 0.5593], ["Ga", 0.8329, 0.9995, 0.5596], ["Ga", 0.6676, 0.1678, 0.5592], ["Ga", 0.8335, 0.5006, 0.5593], ["Ga", 0.9992, 0.833, 0.5586], ["Ga", 0.0002, 0.332, 0.5589], ["N", 0.0, 0.5, 0.5452], ["N", 0.1667, 0.8333, 0.5452], ["N", 0.0, 0.0, 0.5452], ["N", 0.1667, 0.3333, 0.5452], ["N", 0.3333, 0.6667, 0.5452], ["N", 0.3333, 0.1667, 0.5452], ["N", 0.5, 0.5, 0.5452], ["N", 0.6667, 0.8333, 0.5452], ["N", 0.5, 0.0, 0.5452], ["N", 0.6667, 0.3333, 0.5452], ["N", 0.8333, 0.6667, 0.5452], ["N", 0.8333, 0.1667, 0.5452], ["Ga", 0.0, 0.5, 0.5022], ["Ga", 0.1667, 0.8333, 0.5022], ["Ga", 0.0, 0.0, 0.5022], ["Ga", 0.1667, 0.3333, 0.5022], ["Ga", 0.3333, 0.6667, 0.5022], ["Ga", 0.3333, 0.1667, 0.5022], ["Ga", 0.5, 0.5, 0.5022], ["Ga", 0.6667, 0.8333, 0.5022], ["Ga", 0.5, 0.0, 0.5022], ["Ga", 0.6667, 0.3333, 0.5022], ["Ga", 0.8333, 0.6667, 0.5022], ["Ga", 0.8333, 0.1667, 0.5022], ["N", 0.1667, 0.6667, 0.4881], ["N", 0.3333, 1.0, 0.4881], ["N", 0.1667, 0.1667, 0.4881], ["N", 0.3333, 0.5, 0.4881], ["N", 0.5, 0.8333, 0.4881], ["N", 0.5, 0.3333, 0.4881], ["N", 0.6667, 0.6667, 0.4881], ["N", 0.8333, 1.0, 0.4881], ["N", 0.6667, 0.1667, 0.4881], ["N", 0.8333, 0.5, 0.4881], ["N", 0.0, 0.8333, 0.4881], ["N", 1.0, 0.3333, 0.4881], ["Ga", 0.1667, 0.6667, 0.4452], ["Ga", 0.3333, 1.0, 0.4452], ["Ga", 0.1667, 0.1667, 0.4452], ["Ga", 0.3333, 0.5, 0.4452], ["Ga", 0.5, 0.8333, 0.4452], ["Ga", 0.5, 0.3333, 0.4452], ["Ga", 0.6667, 0.6667, 0.4452], ["Ga", 0.8333, 1.0, 0.4452], ["Ga", 0.6667, 0.1667, 0.4452], ["Ga", 0.8333, 0.5, 0.4452], ["Ga", 0.0, 0.8333, 0.4452], ["Ga", 1.0, 0.3333, 0.4452], ["N", 0.0, 0.5, 0.4311], ["N", 0.1667, 0.8333, 0.4311], ["N", 0.0, 0.0, 0.4311], ["N", 0.1667, 0.3333, 0.4311], ["N", 0.3333, 0.6667, 0.4311], ["N", 0.3333, 0.1667, 0.4311], ["N", 0.5, 0.5, 0.4311], ["N", 0.6667, 0.8333, 0.4311], ["N", 0.5, 0.0, 0.4311], ["N", 0.6667, 0.3333, 0.4311], ["N", 0.8333, 0.6667, 0.4311], ["N", 0.8333, 0.1667, 0.4311], ["Ga", 0.0, 0.5, 0.3881], ["Ga", 0.1667, 0.8333, 0.3881], ["Ga", 0.0, 0.0, 0.3881], ["Ga", 0.1667, 0.3333, 0.3881], ["Ga", 0.3333, 0.6667, 0.3881], ["Ga", 0.3333, 0.1667, 0.3881], ["Ga", 0.5, 0.5, 0.3881], ["Ga", 0.6667, 0.8333, 0.3881], ["Ga", 0.5, 0.0, 0.3881], ["Ga", 0.6667, 0.3333, 0.3881], ["Ga", 0.8333, 0.6667, 0.3881], ["Ga", 0.8333, 0.1667, 0.3881], ["N", 0.1667, 0.6667, 0.374], ["N", 0.3333, 1.0, 0.374], ["N", 0.1667, 0.1667, 0.374], ["N", 0.3333, 0.5, 0.374], ["N", 0.5, 0.8333, 0.374], ["N", 0.5, 0.3333, 0.374], ["N", 0.6667, 0.6667, 0.374], ["N", 0.8333, 1.0, 0.374], ["N", 0.6667, 0.1667, 0.374], ["N", 0.8333, 0.5, 0.374], ["N", 0.0, 0.8333, 0.374], ["N", 1.0, 0.3333, 0.374], ["H", 0.3333, 1.0, 0.3516], ["H", 0.1667, 0.1667, 0.3516], ["H", 0.3333, 0.5, 0.3516], ["H", 0.5, 0.8333, 0.3516], ["H", 0.6667, 0.6667, 0.3516], ["H", 0.6667, 0.1667, 0.3516], ["H", 0.8333, 0.5, 0.3516], ["H", 0.0, 0.8333, 0.3516], ["H", 1.0, 0.3333, 0.3516], ["Ga", 0.0033, 0.5021, 0.9988], ["Ga", 0.1702, 0.8372, 0.9998], ["Ga", 0.0005, 0.0062, 0.0008], ["Ga", 0.1695, 0.3408, 0.0035], ["Ga", 0.3369, 0.6715, 0.9991], ["Ga", 0.328, 0.1681, 0.0018], ["Ga", 0.5038, 0.5014, 0.0008], ["Ga", 0.6682, 0.8345, 0.0009], ["Ga", 0.4995, 0.0082, 0.9985], ["Ga", 0.6717, 0.3383, 0.0026], ["Ga", 0.8382, 0.6687, 0.0036], ["Ga", 0.8333, 0.1693, 0.0007], ["N", 0.1688, 0.6686, 0.0134], ["N", 0.3327, 0.0035, 0.0148], ["N", 0.1643, 0.1709, 0.0157], ["N", 0.342, 0.5086, 0.0147], ["N", 0.5014, 0.8401, 0.0131], ["N", 0.5006, 0.3346, 0.0146], ["N", 0.6694, 0.6673, 0.015], ["N", 0.8332, 0.0027, 0.0147], ["N", 0.6669, 0.169, 0.0145], ["N", 0.8403, 0.503, 0.0155], ["N", 0.0036, 0.8394, 0.0142], ["N", 0.9989, 0.3362, 0.0149], ["Ga", 0.1667, 0.6665, 0.0564], ["Ga", 0.3335, 0.0002, 0.057], ["Ga", 0.1661, 0.1668, 0.0578], ["Ga", 0.3353, 0.5022, 0.0573], ["Ga", 0.4998, 0.8346, 0.0562], ["Ga", 0.4999, 0.3335, 0.0573], ["Ga", 0.6666, 0.6667, 0.0575], ["Ga", 0.8334, 0.0005, 0.0571], ["Ga", 0.6662, 0.166, 0.057], ["Ga", 0.835, 0.5, 0.0577], ["Ga", 0.0014, 0.8349, 0.0571], ["Ga", 0.999, 0.3338, 0.0572], ["N", 0.0, 0.5, 0.0711], ["N", 0.1667, 0.8333, 0.0711], ["N", 0.0, 0.0, 0.0711], ["N", 0.1667, 0.3333, 0.0711], ["N", 0.3333, 0.6667, 0.0711], ["N", 0.3333, 0.1667, 0.0711], ["N", 0.5, 0.5, 0.0711], ["N", 0.6667, 0.8333, 0.0711], ["N", 0.5, 0.0, 0.0711], ["N", 0.6667, 0.3333, 0.0711], ["N", 0.8333, 0.6667, 0.0711], ["N", 0.8333, 0.1667, 0.0711], ["Ga", 0.0, 0.5, 0.1141], ["Ga", 0.1667, 0.8333, 0.1141], ["Ga", 0.0, 0.0, 0.1141], ["Ga", 0.1667, 0.3333, 0.1141], ["Ga", 0.3333, 0.6667, 0.1141], ["Ga", 0.3333, 0.1667, 0.1141], ["Ga", 0.5, 0.5, 0.1141], ["Ga", 0.6667, 0.8333, 0.1141], ["Ga", 0.5, 0.0, 0.1141], ["Ga", 0.6667, 0.3333, 0.1141], ["Ga", 0.8333, 0.6667, 0.1141], ["Ga", 0.8333, 0.1667, 0.1141], ["N", 0.1667, 0.6667, 0.1282], ["N", 0.3333, 1.0, 0.1282], ["N", 0.1667, 0.1667, 0.1282], ["N", 0.3333, 0.5, 0.1282], ["N", 0.5, 0.8333, 0.1282], ["N", 0.5, 0.3333, 0.1282], ["N", 0.6667, 0.6667, 0.1282], ["N", 0.8333, 1.0, 0.1282], ["N", 0.6667, 0.1667, 0.1282], ["N", 0.8333, 0.5, 0.1282], ["N", 0.0, 0.8333, 0.1282], ["N", 1.0, 0.3333, 0.1282], ["Ga", 0.1667, 0.6667, 0.1711], ["Ga", 0.3333, 1.0, 0.1711], ["Ga", 0.1667, 0.1667, 0.1711], ["Ga", 0.3333, 0.5, 0.1711], ["Ga", 0.5, 0.8333, 0.1711], ["Ga", 0.5, 0.3333, 0.1711], ["Ga", 0.6667, 0.6667, 0.1711], ["Ga", 0.8333, 1.0, 0.1711], ["Ga", 0.6667, 0.1667, 0.1711], ["Ga", 0.8333, 0.5, 0.1711], ["Ga", 0.0, 0.8333, 0.1711], ["Ga", 1.0, 0.3333, 0.1711], ["N", 0.0, 0.5, 0.1852], ["N", 0.1667, 0.8333, 0.1852], ["N", 0.0, 0.0, 0.1852], ["N", 0.1667, 0.3333, 0.1852], ["N", 0.3333, 0.6667, 0.1852], ["N", 0.3333, 0.1667, 0.1852], ["N", 0.5, 0.5, 0.1852], ["N", 0.6667, 0.8333, 0.1852], ["N", 0.5, 0.0, 0.1852], ["N", 0.6667, 0.3333, 0.1852], ["N", 0.8333, 0.6667, 0.1852], ["N", 0.8333, 0.1667, 0.1852], ["Ga", 0.0, 0.5, 0.2282], ["Ga", 0.1667, 0.8333, 0.2282], ["Ga", 0.0, 0.0, 0.2282], ["Ga", 0.1667, 0.3333, 0.2282], ["Ga", 0.3333, 0.6667, 0.2282], ["Ga", 0.3333, 0.1667, 0.2282], ["Ga", 0.5, 0.5, 0.2282], ["Ga", 0.6667, 0.8333, 0.2282], ["Ga", 0.5, 0.0, 0.2282], ["Ga", 0.6667, 0.3333, 0.2282], ["Ga", 0.8333, 0.6667, 0.2282], ["Ga", 0.8333, 0.1667, 0.2282], ["N", 0.1667, 0.6667, 0.2423], ["N", 0.3333, 1.0, 0.2423], ["N", 0.1667, 0.1667, 0.2423], ["N", 0.3333, 0.5, 0.2423], ["N", 0.5, 0.8333, 0.2423], ["N", 0.5, 0.3333, 0.2423], ["N", 0.6667, 0.6667, 0.2423], ["N", 0.8333, 1.0, 0.2423], ["N", 0.6667, 0.1667, 0.2423], ["N", 0.8333, 0.5, 0.2423], ["N", 0.0, 0.8333, 0.2423], ["N", 1.0, 0.3333, 0.2423], ["H", 0.3333, 1.0, 0.2647], ["H", 0.1667, 0.1667, 0.2647], ["H", 0.3333, 0.5, 0.2647], ["H", 0.5, 0.8333, 0.2647], ["H", 0.6667, 0.6667, 0.2647], ["H", 0.6667, 0.1667, 0.2647], ["H", 0.8333, 0.5, 0.2647], ["H", 0.0, 0.8333, 0.2647], ["H", 1.0, 0.3333, 0.2647], ["Sm", 0.147, 0.4456, 0.6846], ["Ti", 0.5336, 0.6785, 0.7401], ["Ti", 0.717, 0.2558, 0.8075], ["O", 0.323, 0.2697, 0.705], ["Sm", 0.4846, 0.2162, 0.936], ["O", 0.9614, 0.7622, 0.7202], ["Ti", 0.4246, 0.9844, 0.7911], ["Sm", 0.8076, 0.9994, 0.9322], ["Sm", 0.8544, 0.8567, 0.6871], ["O", 0.5307, 0.5099, 0.7493], ["O", 0.5363, 0.5086, 0.959], ["O", 0.1331, 0.9651, 0.8437], ["O", 0.164, 0.8102, 0.6538], ["O", 0.8577, 0.1147, 0.7639], ["O", 0.6288, 0.1588, 0.8393], ["O", 0.1708, 0.8423, 0.9597], ["Ti", 0.3143, 0.958, 0.6688], ["O", 0.8836, 0.411, 0.8783], ["O", 0.727, 0.7399, 0.83], ["O", 0.8239, 0.1662, 0.9603], ["O", 0.6755, 0.8195, 0.9614], ["O", 0.4998, 0.5211, 0.6584], ["O", 0.0254, 0.0076, 0.6546], ["O", 0.1022, 0.7219, 0.7621], ["Ti", 0.9621, 0.3082, 0.7743], ["O", 0.7796, 0.4929, 0.7184], ["Sm", 0.7698, 0.9505, 0.8038], ["O", 0.4153, 0.8534, 0.8717], ["Ti", 0.6989, 0.6619, 0.8677], ["O", 0.4266, 0.8457, 0.8123], ["O", 0.1363, 0.3864, 0.7867], ["O", 0.0705, 0.0417, 0.7078], ["O", 0.3368, 0.6741, 0.958], ["Ti", 0.188, 0.1587, 0.6778], ["Sm", 0.1808, 0.1406, 0.8106], ["O", 0.6714, 0.419, 0.9122], ["Sm", 0.6637, 0.3505, 0.8659], ["O", 0.6978, 0.4048, 0.8152], ["Ti", 0.4972, 0.6796, 0.6778], ["O", 0.7939, 0.1329, 0.8943], ["O", 0.1604, 0.879, 0.8986], ["Sm", 0.9772, 0.2746, 0.8628], ["O", 0.2855, 0.9308, 0.706], ["Sm", 0.9357, 0.5937, 0.6816], ["O", 0.1718, 0.2908, 0.6554], ["O", 0.1982, 0.6379, 0.9105], ["O", 0.6092, 0.1251, 0.7799], ["Sm", 0.0695, 0.633, 0.8719], ["O", 0.5391, 0.6874, 0.8782], ["O", 0.371, 0.346, 0.7972], ["Sm", 0.334, 0.858, 0.9268], ["Sm", 0.5667, 0.4402, 0.7], ["Sm", 0.2323, 0.6094, 0.8063], ["O", 0.159, 0.4913, 0.8523], ["Sm", 0.5852, 0.5266, 0.8009], ["O", 0.1531, 0.221, 0.856], ["Sm", 0.9993, 0.8385, 0.9345], ["O", 0.6645, 0.3385, 0.6574], ["O", 0.5677, 0.4858, 0.856], ["O", 0.9985, 0.0146, 0.9601], ["O", 0.6397, 0.1725, 0.7066], ["O", 0.014, 0.4919, 0.9577], ["Sm", 0.157, 0.9434, 0.745], ["O", 0.3129, 0.1202, 0.6557], ["Sm", 0.8378, 0.3292, 0.9286], ["Sm", 0.3368, 0.4462, 0.8647], ["O", 0.6859, 0.3638, 0.9625], ["O", 0.8638, 0.6562, 0.8646], ["Ti", 0.6983, 0.5419, 0.9417], ["O", 0.357, 0.5455, 0.7082], ["Ti", 0.1698, 0.4979, 0.9363], ["O", 0.0585, 0.3021, 0.7282], ["O", 0.7332, 0.6882, 0.9135], ["O", 0.3617, 0.6219, 0.7615], ["Ti", 0.9831, 0.1173, 0.7338], ["O", 0.636, 0.6722, 0.7048], ["O", 0.8549, 0.653, 0.9629], ["O", 0.8195, 0.6369, 0.7767], ["O", 0.6691, 0.943, 0.8493], ["O", 0.4809, 0.0347, 0.9593], ["O", 0.3147, 0.1865, 0.898], ["O", 0.011, 0.4804, 0.6533], ["O", 0.8306, 0.6842, 0.655], ["Ti", 0.1615, 0.0356, 0.8799], ["O", 0.0451, 0.3365, 0.914], ["Ti", 0.9104, 0.6037, 0.7487], ["O", 0.0125, 0.0181, 0.9024], ["Sm", 0.5094, 0.6742, 0.9283], ["O", 0.8908, 0.4173, 0.7693], ["O", 0.2834, 0.0213, 0.7907], ["Sm", 0.6405, 0.0143, 0.7369], ["O", 0.5766, 0.9099, 0.9155], ["O", 0.3075, 0.1865, 0.9625], ["O", 0.8213, 0.0131, 0.7125], ["O", 0.1844, 0.3779, 0.9648], ["O", 0.5505, 0.14, 0.896], ["Sm", 0.2907, 0.3753, 0.7521], ["Sm", 0.2771, 0.7198, 0.7299], ["O", 0.6473, 0.8202, 0.6566], ["Ti", 0.6638, 0.1764, 0.6692], ["O", 0.424, 0.6134, 0.8266], ["Sm", 0.1741, 0.2254, 0.9316], ["O", 0.5066, 0.8072, 0.7119], ["O", 0.1296, 0.1353, 0.7593], ["O", 0.3353, 0.6549, 0.6573], ["O", 0.646, 0.8184, 0.7647], ["O", 0.8794, 0.238, 0.8133], ["O", 0.3185, 0.4645, 0.9141], ["O", 0.0748, 0.5637, 0.7122], ["O", 0.4026, 0.9219, 0.7548], ["Sm", 0.9558, 0.7636, 0.8176], ["O", 0.8138, 0.1697, 0.6564], ["Ti", 0.4956, 0.7854, 0.8477], ["Ti", 0.6077, 0.022, 0.8828], ["O", 0.9633, 0.9566, 0.7989], ["O", 0.4964, 0.0112, 0.6547], ["O", 0.1032, 0.6879, 0.826]]}, "definitions": "The barrier for holes is the channel's valence edge less the insulator's, and that for electrons is the insulator's conduction edge less the channel's. By our own rule, the glass's valence edge passes over one filled level for every 20 anions, which in oxides usually puts it 0.2 to 0.7 eV under the highest, and with nitrogen can put it further. Its conduction edge passes over up to as many empty levels that are spread over fewer than ten atoms.", "run_times": ["r²SCAN and HSE06 on the channel's crystal in our DFT code (4 atoms): 11 s on 16 vCPUs (Intel Xeon).", "melt, quench and vibrations of the glass with PET-MAD, 6 runs (100 atoms): 1,470 to 1,981 s each on 4 vCPUs (AMD EPYC).", "r²SCAN relaxation of the glass in our DFT code, 6 runs (100 atoms): 334 to 703 s each on 16 vCPUs (Intel Xeon).", "levels of the glass in our DFT code, once with HSE06 and twice with dielectric-dependent PBE0, 6 runs (100 atoms): 313 to 449 s each on 16 vCPUs (AMD EPYC, Intel Xeon).", "melt and quench of the insulator on the channel with PET-MAD, 10 runs (285 atoms): 716 to 1,649 s each on 16 vCPUs (AMD EPYC, Intel Xeon).", "r²SCAN relaxation of the stack in our DFT code, 10 runs (375 atoms): 560 to 1,437 s each on 16 vCPUs (AMD EPYC, Intel Xeon)."]}